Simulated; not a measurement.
{"formula": "YNbO4", "space_group": "I4_1/a", "property": "core-level binding energy in X-ray photoemission", "of": {"line": "Nb 3d5/2"}, "method": {"name": "HSE06 without the valence electrons' spin–orbit coupling, with a core electron taken out of one atom in a supercell of 96 atoms, and the valence electrons relaxed (ΔSCF)", "program": "dft", "known_error": "In our tests without moments, this calculation in HSE06 put 15 measured lines of elements past Ti too low by 0.4 to 2.8 eV, so only differences between one element's crystals should be set against measurements."}, "notes": ["The hole leaves the supercell charged. The DFT code adds 0.44 eV for its periodic images, with the electrons' permittivity of 4.2 to 4.5 that it gives in r²SCAN.", "Counted from the valence band's top, an energy tells as much of that top as of the atom's charge, and a spectrum that is counted from the Fermi level would lie higher.", "The energies are the calculation's own, with no measured line to set their scale. In the supercell, the DFT code's search for a lower state of the electrons was off. Satellites, vibrations and surfaces are left out.", "The remaining notes are on the crystal's structure and ground state.", "A measured crystal that otherwise matches it is reported with a distortion to a lower symmetry, which the calculated one lacks.", "In a wide-gap oxide of Ti, V, Nb, Ta, Mo or W, the gap in r²SCAN is typically 0 to 15% below the measured edge of absorption, by our tests."], "values": {"binding_energy_from_the_valence_band_top_eV": 202.77, "counted_from": "the valence band's top"}, "structure": {"origin_choice": 2, "cell": {"a": 5.198, "c": 10.983}, "sites": [["Y", "4a", 0, 0.25, 0.125], ["Nb", "4b", 0, 0.25, 0.625], ["O", "16f", 0.1774, 0, 0.2853]], "relaxed_in": "r²SCAN", "starting_structure": "a calculated one from the Materials Project"}, "ground_state": {"method": "r²SCAN", "program": "dft", "energy_above_hull_meV_per_atom": 0, "magnetic_order": "none"}, "notes_on_the_results": {"notes": ["The same calculation in plain r²SCAN gives 204.57 eV. Part of that difference is the core's own, and alike in all of the element's crystals."]}, "run_times": {"this_property": ["HSE06 single point (12 atoms, 72 k-points): 9 s on 16 vCPUs (AMD EPYC).", "r²SCAN DFPT permittivity and Born charges with their ground state (12 atoms, 75 k-points, 75-point k-mesh for the density and further k-points of its own for the field's response): 4 s on 16 vCPUs (AMD EPYC).", "pydefect, image-charge correction: 2 s on 4 vCPUs (Intel Xeon).", "HSE06 ΔSCF core-level binding energy from a ground state and a spin-polarised core-hole run (96 atoms, 9 k-points): 30 min on 32 vCPUs (AMD EPYC).", "r²SCAN single point (12 atoms, 72 k-points): 3 s on 4 vCPUs (AMD EPYC).", "r²SCAN ΔSCF core-level binding energy from a ground state and a spin-polarised core-hole run (96 atoms, 9 k-points): 2.1 min on 16 vCPUs (AMD EPYC).", "Together these used 17 vCPU-hours."]}}